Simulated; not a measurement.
{"formula": "Cs2TlBaBr6", "space_group": "P2_1/c", "property": "Bader charges", "method": {"name": "r²SCAN+rVV10, with Bader's analysis of the density", "program": "our DFT code", "known_error": "In our tests on over 100 crystals, our DFT code's and VASP's mean charges of an element differed by 0.01 e in the median, and by about 0.3 e at most, in perchlorates, where our DFT code's match a calculation with all the electrons."}, "notes": ["A Bader charge is not an oxidation state: in a salt it's usually smaller, and in an alloy it also counts how the atoms share the space.", "Our own script averages the atoms' charges, and gives any maximum of the density on a bond between two like atoms of a non-metal or metalloid to those atoms.", "The values leave out spin–orbit coupling.", "The remaining notes are on the crystal's structure and ground state.", "r²SCAN+rVV10 can choose the wrong magnetic order, or give one to a crystal that really has none."], "caution": "The crystal's structure or ground state is in some doubt; see the notes after the results.", "structure": {"cell": {"a": 7.842, "b": 8.674, "c": 14.154, "beta": 122.7}, "sites": [["Cs", "4e", 0.214, 0.0852, 0.7485], ["Tl", "2a", 0, 0, 0], ["Ba", "2d", 0.5, 0, 0.5], ["Br", "4e", 0.1252, 0.1982, 0.4558], ["Br", "4e", 0.2728, 0.6802, 0.4585], ["Br", "4e", 0.3235, 0.0116, 0.2407]], "relaxed_in": "r²SCAN+rVV10", "starting_structure": "a calculated one from the Alexandria database"}, "values": {"mean_charges_e": {"Cs": 0.85, "Tl": 0.91, "Ba": 1.54, "Br": -0.69}, "mean_basin_volumes_Å3": {"Cs": 40.1, "Tl": 24.4, "Ba": 27.8, "Br": 43.8}}, "ground_state": {"method": "r²SCAN+rVV10", "program": "our DFT code", "energy_above_hull_meV_per_atom": 97, "magnetic_order": "antiferromagnetic"}, "notes_on_the_results": {"notes": ["The basins leave out 2% of the cell, where the density is under 0.001 electrons per bohr³.", "The remaining notes are on the crystal's structure and ground state.", "The ground state's band edges weren't searched for again with spin–orbit coupling, so its gap with that may be too wide.", "In r²SCAN+rVV10, a gap as narrow as this crystal's is often half the real one, or less.", "By the formula's charges, its Tl has a partly filled s shell, so in the real crystal those ions may split into two valences, and have no moments. In our tests the lowest forms of BaBiO₃, SrBiO₃ and BiO₂ had two Bi sites and no moments."]}, "run_times": {"this_property": ["Our DFT code, r²SCAN+rVV10 single point with Bader charges (40 atoms, 60 k-points, spin-polarised): 1.8 min on 16 vCPUs (Intel Xeon)."]}}